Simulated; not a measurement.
{"formula": "Y2Ru2B2C", "space_group": "C2/m", "property": "Mössbauer parameters", "of": {"nucleus": "99Ru"}, "method": {"name": "r²SCAN", "program": "dft", "known_error": "In our tests its isomer shifts missed 11 measured ones by 0.06 mm/s on average, of a range of 1.9."}, "notes": ["The parameters are for atoms at rest. Velocities are for the γ ray of 89.4 keV. The coupling is eQVzz, for the excited level's tabulated quadrupole moment Q of +231 mb (Stone, IAEA, INDC(NDS)-0833, 2021).", "The isomer shift is against Ru metal, from the density at the nucleus by a straight line that is fitted to the measured shifts of 11 sites. Four of those are complex ions, which we calculated in salts of our own choice. We haven't compared this nucleus's calculated couplings with measured ones."], "structure": {"cell": {"a": 10.767, "b": 3.67, "c": 6.585, "beta": 126.69}, "sites": [["Y", "4i", 0.4365, 0, 0.6823], ["Ru", "4i", 0.2055, 0, 0.1032], ["B", "4i", 0.185, 0, 0.7486], ["C", "2a", 0, 0, 0]], "relaxed_in": "r²SCAN", "starting_structure": "a calculated one from the Alexandria database"}, "values": {"sites": {"Ru": {"isomer_shift_mm_per_s": 0.08, "quadrupole_coupling_mm_per_s": -0.2, "Vzz_1e21_V_per_m2": -2.54, "asymmetry": 0.33, "Vzz_axis": "at 63° to its shortest bond (to C)"}}}, "ground_state": {"method": "r²SCAN", "program": "dft", "energy_above_hull_meV_per_atom": 11, "magnetic_order": "none"}, "notes_on_the_results": {"notes": ["By Löwdin's projections, Ru's d orbitals hold 7.13 electrons, and dxy + dx²−y² − (dxz + dyz)/2 − dz² is −0.09, with z along the axis of Vzz. These counts move charge from anions to cations, so they compare only between sites with like neighbours, and to about 0.03 electron. A positive imbalance makes Vzz more positive, but uneven p orbitals, which aren't counted, often outweigh it."]}, "run_times": {"this_property": ["r²SCAN single point with electric field gradients, 2 runs (7 atoms): 11 s (1,728 k-points) and 19 s (3,872 k-points) on 16 vCPUs (AMD EPYC).", "r²SCAN single point (7 atoms, 864 k-points): 10 s on 16 vCPUs (AMD EPYC).", "Together these used 11 vCPU-minutes."]}}